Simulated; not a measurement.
{"formula": "YNiSb", "space_group": "F-43m", "property": "the gap and the moments in a hybrid functional", "method": {"name": "a hybrid functional, starting from the crystal as relaxed in r²SCAN", "program": "dft", "settings": {"hybrid": "r2SCAN0"}, "run_in": "r²SCAN0", "as_run": ["The DFT code calculated the crystal as relaxed in r²SCAN, with no atom moved, in r²SCAN0, which has 25% exact exchange at every range, with the rest of exchange and correlation from r²SCAN."], "in_general": "Bands and any moments are made self-consistent in the hybrid from the ground state's magnetic order, with atoms held and without spin–orbit coupling. The less a crystal screens, the more exact exchange it needs. In our tests against 125 nonmagnetic solids' measured gaps, HSE06 was mostly nearer where PBE0 gave under 5 eV, which averaged 0.5 too wide. PBE0 was nearer above. Beyond 6.5 eV both fell short. The DFT code gives the levels and the moments, and our own scripts find the band edges among them."}, "notes": ["The DFT code calculated the crystal as relaxed in r²SCAN, with no atom moved, in r²SCAN0, which has 25% exact exchange at every range, with the rest of exchange and correlation from r²SCAN."], "structure": {"cell": {"a": 6.33}, "sites": [["Y", "4a", 0, 0, 0], ["Ni", "4c", 0.25, 0.25, 0.25], ["Sb", "4b", 0.5, 0.5, 0.5]], "relaxed_in": "r²SCAN", "starting_structure": "a measured one from the Crystallography Open Database"}, "values": {"band_gap_by_r²SCAN0_in_eV": 1.11}, "notes_on_the_results": {"notes": ["Band gap (r²SCAN0): 1.11 eV, indirect, from Γ to X. The least direct gap is 2.12 eV, at a point near k = (0.13, 0.04, 0.01). r²SCAN's own gap is 0.40 eV, and its least direct gap is 1.30 eV. Here k is in the reciprocal axes of the conventional cell."]}, "run_times": {"this_calculation": ["r²SCAN0 single point (3 atoms, 6×6×6 k-mesh): 8 s on 16 vCPUs (Intel Xeon).", "r²SCAN0 single point with band energies (3 atoms, 6×6×6 k-mesh, bands at 1 k-point): 10 s on 16 vCPUs (AMD EPYC).", "Together these used 4.8 vCPU-minutes."]}}